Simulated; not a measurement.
{"formula": "Pr3RuI3", "space_group": "P2_1/m", "property": "electric field gradients and quadrupole couplings", "method": {"name": "r²SCAN+rVV10", "program": "our DFT code", "known_error": "In our tests on 74 crystals, 83 quadrupole couplings of various elements lay typically 10% from the measured ones, and within 25% four times in five, though small ones can be far off."}, "notes": ["The gradients are for atoms at rest. Vzz is the tensor's principal value of largest size. A coupling is the size of eQVzz/h, for the isotope's tabulated quadrupole moment Q (Stone, IAEA, INDC(NDS)-0833, 2021). A site's number counts its element's sites in the structure's order.", "Spin–orbit coupling is left out, which can move the gradients at and beside I. In our tests it moved some heavy elements' by next to nothing, and Bi's in Bi₂Se₃ by over half.", "In our tests on five metals of lanthanides with 4f in the core, each relaxed in both codes, our DFT code's and VASP's gradients at atoms other than the lanthanide and Pt differed by up to a quarter, and small ones and their asymmetries by more.", "Any hyperfine field from the 4f moments of Pr is left out.", "The remaining notes are on the crystal's structure and ground state.", "Pr is calculated as trivalent, with its 4f electrons held in the core, so their moment and levels are left out. Its PAW file is pslibrary's, regenerated with an added f projector that was set by agreement with VASP.", "The ground state's values with spin–orbit coupling are our DFT code's without it, plus the changes that VASP finds in r²SCAN, since our DFT code can't add it with our PAW files that hold 4f electrons in the core."], "caution": "Some of these results are doubtful; see the notes after them.", "structure": {"cell": {"a": 9.205, "b": 4.301, "c": 12.471, "beta": 93.37}, "sites": [["Pr", "2e", 0.1011, 0.25, 0.3883], ["Pr", "2e", 0.1158, 0.25, 0.8336], ["Pr", "2e", 0.6904, 0.25, 0.3816], ["Ru", "2e", 0.1066, 0.25, 0.6195], ["I", "2e", 0.1412, 0.25, 0.1162], ["I", "2e", 0.6032, 0.25, 0.6375], ["I", "2e", 0.6268, 0.25, 0.1206]], "relaxed_in": "r²SCAN+rVV10", "starting_structure": "a calculated one from the Materials Project"}, "values": {"sites": {"Pr1": {"Vzz_1e21_V_per_m2": null}, "Pr2": {"Vzz_1e21_V_per_m2": null}, "Pr3": {"Vzz_1e21_V_per_m2": null}, "Ru": {"Vzz_1e21_V_per_m2": -5.18, "asymmetry": 0.78, "isotope": "101Ru", "quadrupole_coupling_size_MHz": 57.6, "highest_NQR_line_MHz": 15.8}, "I1": {"Vzz_1e21_V_per_m2": 7.29, "asymmetry": 0.16, "Vzz_axis": "at 50° to its shortest bond (to Pr)", "isotope": "127I", "quadrupole_coupling_size_MHz": 121, "highest_NQR_line_MHz": 36.2}, "I2": {"Vzz_1e21_V_per_m2": -6.94, "asymmetry": 1.0, "isotope": "127I", "quadrupole_coupling_size_MHz": 115, "highest_NQR_line_MHz": 30.5}, "I3": {"Vzz_1e21_V_per_m2": 6.75, "asymmetry": 0.4, "Vzz_axis": "at 43° to its shortest bond (to Pr)", "isotope": "127I", "quadrupole_coupling_size_MHz": 112, "highest_NQR_line_MHz": 32.7}}}, "ground_state": {"method": "r²SCAN+rVV10", "program": "our DFT code", "energy_above_hull_meV_per_atom": 0, "magnetic_order_without_4f_moments": "none"}, "notes_on_the_results": {"notes": ["In 10²¹ V/m², Vzz comes out as −3.41 (asymmetry 0.42) at Pr1, −2.22 (asymmetry 0.22) at Pr2 and +2.52 (asymmetry 0.30) at Pr3. That isn't given as a value, since the 4f electrons are frozen as a round shell, which leaves out their own gradient.", "By Löwdin's projections, I1's p orbital along the axis of Vzz holds 1.73 electrons, and the two across it 1.80 each on average; I2's p orbital along the axis of Vzz holds 1.82 electrons, and the two across it 1.76 each on average; I3's p orbital along the axis of Vzz holds 1.74 electrons, and the two across it 1.78 each on average. These counts move charge from anions to cations, so they compare only between sites with like neighbours, and to about 0.03 electron. In our tests an imbalance of under 0.2 electron followed the gradient poorly.", "At Ru, a coarser mesh of k-points may change the gradient by up to a quarter, or by 0.04 × 10²¹ V/m² where it is small.", "Where the asymmetry is near 1, Vzz's sign and axis say little.", "The remaining notes are on the crystal's structure and ground state.", "The ground state's bands, in r²SCAN+rVV10, touch or overlap only slightly, and that functional can close a real gap."]}, "run_times": {"this_property": ["Our DFT code, r²SCAN+rVV10 single point with electric field gradients, 2 runs (14 atoms): 34 s (192 k-points) and 55 s (400 k-points) on 16 vCPUs (AMD EPYC).", "Our DFT code, r²SCAN+rVV10 single point (14 atoms, 192 k-points): 46 s on 16 vCPUs (AMD EPYC).", "Together these used 36 vCPU-minutes."]}}